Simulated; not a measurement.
{"formula": "Eu2VMoO6", "space_group": "P-1", "property": "magnetic ground state among collinear orders", "method": {"name": "r²SCAN+U (U = 1 eV on V and 2.7 eV on Mo)", "program": "dft", "known_error": "On oxides and halides with a U in our tests, it told rightly whether a magnet has a net moment or is an antiferromagnet in 158 of 184, missed measured ordered moments by 0.3 μB on average, and gave an order to 10 of 11 that really have none. Its competing phases and elements may have used any of our builds. Put on one zero, their energies agreed within 0.13 meV per atom in nine of ten, but about one magnetic run in fifty ended in another state."}, "notes": ["The moments are spins alone, and a site's is that within a sphere whose radius is about 0.4 of its atom's shortest bond. That holds only a third to three quarters of a 4d or 5d ion's spin.", "A label such as O3 counts that element's sites, in the structure's order.", "r²SCAN can make the volume of a compound of divalent Eu 5% too small. It also binds trivalent Eu too weakly, by about 0.6 eV for each Eu atom beyond its usual error, in our test against measurement."], "caution": "Some of these results are doubtful; see the notes after them.", "values": {"magnetic_order": "antiferromagnetic", "kind_of_order_is_decided_in_this_method": true, "net_moment_μB_per_formula_unit": 0.0, "site_moments_μB": {"Eu": [6.39, -6.39], "V": [1.37, -1.37], "Mo": [1.06, -1.06], "O3": [0.07, -0.07]}, "list_of_orders": [{"order": "the ground state's order (spins opposed in none of the Mo–V pairs at 3.90 Å, all at 3.96 Å, none of the Eu–V pairs at 3.36 Å and all at 3.40 Å)", "energy_meV_per_magnetic_atom": -10.6}, {"order": "spins opposed in none of the Mo–V pairs at 3.90 Å, half at 3.96 Å, half of the Eu–V pairs at 3.36 Å and none at 3.40 Å", "energy_meV_per_magnetic_atom": -8.4}, {"order": "spins opposed in none of the Mo–V pairs at 3.90 Å, all at 3.96 Å, all of the Eu–V pairs at 3.36 Å and none at 3.40 Å", "energy_meV_per_magnetic_atom": -7.5}, {"order": "parallel spins", "energy_meV_per_magnetic_atom": 0}, {"order": "Eu and V opposed to Mo (spins opposed in all of the Mo–V pairs at 3.90 Å, all at 3.96 Å, none of the Eu–V pairs at 3.36 Å and none at 3.40 Å)", "energy_meV_per_magnetic_atom": 1.1}, {"order": "Eu opposed to V and Mo (spins opposed in none of the Mo–V pairs at 3.90 Å, none at 3.96 Å, all of the Eu–V pairs at 3.36 Å and all at 3.40 Å)", "energy_meV_per_magnetic_atom": 9.6}, {"order": "Eu and Mo opposed to V (spins opposed in all of the Mo–V pairs at 3.90 Å, all at 3.96 Å, all of the Eu–V pairs at 3.36 Å and all at 3.40 Å)", "energy_meV_per_magnetic_atom": 14.8}]}, "structure": {"cell": {"a": 5.508, "b": 5.527, "c": 5.541, "alpha": 90.7, "beta": 118.69, "gamma": 119.62}, "sites": [["Eu", "2i", 0.4926, 0.7392, 0.2365], ["V", "1a", 0, 0, 0], ["Mo", "1g", 0, 0.5, 0.5], ["O", "2i", -0.0093, 0.2914, 0.1949], ["O", "2i", 0.08, 0.833, 0.3371], ["O", "2i", 0.5144, 0.7094, 0.8042]], "relaxed_in": "r²SCAN+U (U = 1 eV on V and 2.7 eV on Mo)", "starting_structure": "a calculated one from the Open Quantum Materials Database"}, "ground_state": {"method": "r²SCAN+U", "program": "dft", "energy_above_hull_meV_per_atom": 21}, "notes_on_the_results": {"notes": ["By their coarse meshes of k-points, the list's energies can be several meV off.", "One compound that might be among its lowest competing phases, Eu₄Mo₄O₁₁ (from the Materials Project, space group Pbam, with 76 atoms in its primitive cell), went uncalculated, so the energy above the hull may be too low.", "Its Eu has a moment of about 6 μB, which marks it as trivalent, or nearly so. The real trivalent ion has no moment in its ground state, since its orbital moment, which is left out here, cancels its spin. r²SCAN+U also puts its one empty majority-spin 4f level at or just above the Fermi level, which closes any real gap or makes it far too narrow.", "V and Mo spins are parallel out to 3.89 Å, and opposed in all of the Mo–V pairs at 3.94 Å and in all at 3.97 Å. Eu spins are parallel out to 3.76 Å, and opposed in all of the Eu–Eu pairs at 3.91 Å and in all at 3.96 Å. The spins form alternating (1 −1 1) layers, 2.8 Å apart. The pairs of V and Mo spins that O bridges at over 140° are Mo–O–V at 3.89 Å (158°), all parallel; and Mo–O–V at 3.94 Å (153°) and 3.97 Å (159°), all opposed.", "This is the lowest state found from 18 collinear starts. The list's distances and energies, per Eu or V or Mo atom, are from rougher runs with fewer k-points, on the structure relaxed from parallel spins. With the two compared states relaxed and with the full k-points, this state lies 12.6 meV per Eu or V or Mo atom below parallel spins. The list leaves out further states, from −2.4 up.", "The electrons with a U may settle in several states, and this is the lowest that a search found in this cell.", "r²SCAN puts europium's filled 4f states too high, which often closes a gap. In that functional the crystal's electrons nearly fill whole bands, so the real one may well be a semiconductor."]}}